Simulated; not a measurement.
{"formula": "Li2AgBrCl2", "space_group": "Cmc2_1", "property": "band gap", "method": {"name": "HSE06, without phonons or spin–orbit coupling, but for the values that name the coupling", "program": "dft"}, "notes": ["HSE06's band edges were sought on its k-mesh, at points where the ground state's bands lie at or near their edges, and where its own levels pointed to a narrower gap. So a place that symmetry doesn't fix is usually taken from those bands, and is only rough.", "Coordinates of k are in the reciprocal axes of the conventional cell."], "values": {"band_gap_eV": 4.41, "gap_type": "indirect", "valence_top_at": "near k = (0.42, 0.43, 0.43)", "conduction_bottom_at": "Γ", "least_direct_gap_eV": 4.63, "least_direct_gap_at": "Γ", "band_gap_with_spin_orbit_eV": 4.38}, "structure": {"cell": {"a": 12.43, "b": 7.02, "c": 6.453}, "sites": [["Li", "8b", 0.1776, 0.157, 0], ["Ag", "4a", 0, 0.3148, 0.4668], ["Br", "4a", 0, 0.3054, 0.8937], ["Cl", "8b", 0.1816, 0.1551, 0.3656]], "relaxed_in": "r²SCAN", "starting_structure": "a calculated one from the Alexandria database"}, "ground_state": {"method": "r²SCAN", "program": "dft", "energy_above_hull_meV_per_atom": 35, "band_gap_eV": 3.5, "magnetic_order": "none"}, "notes_on_the_results": {"notes": ["The gap with spin–orbit coupling is HSE06's, less the 0.03 eV that the coupling takes from the gap in r²SCAN on this structure."], "on_the_method": {"known_error": "In our tests on ten ionic halides to which it gave 4 to 6 eV, HSE06 was 1.1 to 2.6 eV narrower than the measured band gap."}}, "run_times": {"this_property": ["HSE06 single point with band energies (12 atoms, 3×3×3 k-mesh, bands at 7 k-points): 30 s on 16 vCPUs (Intel Xeon).", "r²SCAN+SOC single point with band energies (12 atoms, 36 k-points, with a search for the band edges over many further k-points): 89 s on 16 vCPUs (Intel Xeon).", "Together these used 32 vCPU-minutes.", "Of these, the runs added for a study of the band edges with spin–orbit coupling (methods run: r²SCAN+SOC) used 24 vCPU-minutes.", "A calculation may also rest on runs that weren't added for it."]}}